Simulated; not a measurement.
{"formula": "Rb4U3SnS12", "space_group": "Im-3m", "property": "Bader charges", "method": {"name": "r²SCAN+rVV10, with Bader's analysis of the density", "program": "our DFT code", "known_error": "In our tests on over 100 crystals, our DFT code's and VASP's mean charges of an element differed by 0.01 e in the median, and by about 0.3 e at most, in perchlorates, where our DFT code's match a calculation with all the electrons."}, "notes": ["A Bader charge is not an oxidation state: in a salt it's usually smaller, and in an alloy it also counts how the atoms share the space.", "Our own script averages the atoms' charges, and gives any maximum of the density on a bond between two like atoms of a non-metal or metalloid to those atoms.", "The values leave out spin–orbit coupling.", "The remaining notes are on the crystal's structure and ground state.", "The ground state's two gaps alone don't show whether spin–orbit coupling has inverted the bands.", "With spin–orbit coupling a gap in r²SCAN+rVV10 is usually too narrow, unless the bands are inverted, so it needn't be nearer the real one than the gap without."], "caution": "The crystal's structure or ground state is in some doubt; see the notes after the results.", "structure": {"cell": {"a": 10.31}, "sites": [["Rb", "8c", 0.25, 0.25, 0.25], ["U", "6b", 0, 0.5, 0.5], ["Sn", "2a", 0, 0, 0], ["S", "12d", 0.25, 0, 0.5], ["S", "12e", 0.2615, 0, 0]], "relaxed_in": "r²SCAN+rVV10", "starting_structure": "a calculated one from the Alexandria database"}, "values": {"mean_charges_e": {"Rb": 0.85, "U": 2.14, "Sn": 1.34, "S": -0.93}, "mean_basin_volumes_Å3": {"Rb": 27.5, "U": 17.4, "Sn": 18.4, "S": 30.6}}, "ground_state": {"method": "r²SCAN+rVV10", "program": "our DFT code", "energy_above_hull_meV_per_atom": 84, "magnetic_order": "none"}, "notes_on_the_results": {"notes": ["The remaining notes are on the crystal's structure and ground state.", "In r²SCAN+rVV10, a gap as narrow as this crystal's is often half the real one, or less."]}, "run_times": {"this_property": ["Our DFT code, r²SCAN+rVV10 single point with Bader charges (20 atoms, 5×5×5 k-mesh): 2.1 min on 4 vCPUs (Intel Xeon)."]}}